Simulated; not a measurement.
{"formula": "In2GaAlS6", "space_group": "C2/c", "property": "Bader charges", "method": {"name": "r²SCAN, with Bader's analysis of the density", "program": "our DFT code", "known_error": "In our tests on over 100 crystals, our DFT code's and VASP's mean charges of an element differed by 0.01 e in the median, and by about 0.3 e at most, in perchlorates, where our DFT code's match a calculation with all the electrons."}, "notes": ["Sites are numbered by element in the order of the structure's list, and are given only where an element's atoms differ by 0.05 e or more.", "A Bader charge is not an oxidation state: in a salt it's usually smaller, and in an alloy it also counts how the atoms share the space.", "Our own script averages the atoms' charges, and gives any maximum of the density on a bond between two like atoms of a non-metal or metalloid to those atoms.", "The remaining notes are on the crystal's structure and ground state.", "The gap in r²SCAN is typically 20 to 30% too narrow, by our tests."], "values": {"mean_charges_e": {"In": 1.43, "Ga": 1.33, "Al": 2.35, "S": -1.09}, "charges_of_unlike_sites_e": {"S1": -1.15, "S2": -0.95, "S3": -1.16}, "mean_basin_volumes_Å3": {"In": 16.3, "Ga": 12.6, "Al": 5.2, "S": 30.1}}, "structure": {"cell": {"a": 11.557, "b": 15.7, "c": 5.907, "beta": 120.49}, "sites": [["In", "8f", 0.1293, 0.0845, 0.0802], ["Ga", "4e", 0, 0.3202, 0.25], ["Al", "4e", 0, 0.6745, 0.25], ["S", "8f", 0.1105, 0.4083, 0.6078], ["S", "8f", 0.1298, 0.0774, 0.6438], ["S", "8f", 0.131, 0.2515, 0.1239]], "relaxed_in": "r²SCAN", "starting_structure": "a calculated one from the Alexandria database"}, "ground_state": {"method": "r²SCAN", "program": "our DFT code", "energy_above_hull_meV_per_atom": 56, "magnetic_order": "none"}, "run_times": {"this_property": ["Our DFT code, r²SCAN single point with Bader charges (20 atoms, 96 k-points): 16 s on 16 vCPUs (Intel Xeon)."]}}